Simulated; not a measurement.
{"formula": "CaMnP4O12", "space_group": "C2/c", "property": "phonon spectrum", "method": {"name": "harmonic phonons by finite displacements in r²SCAN+U", "program": "The DFT code for the forces and phonopy 4.13 for the interpolation, with our own scripts for the force constants and sums", "known_error": "In our tests of r²SCAN on magnetic insulators, mostly with a U, the highest optical frequency at Γ, without any longitudinal shift, was typically 1% from the measured one and at worst 35% (17 crystals), and the entropy, which lacks the spins' part, up to 22% too low (4)."}, "notes": ["The force constants are from frozen waves at 6 distinct wavevectors, on a superlattice that is at least 15 Å across.", "The LO–TO splitting is from Born charges and ε∞ found by perturbation theory with PBEsol+U, on the crystal as relaxed in PBEsol+U, with a U of 3.9 eV on Mn, so the longitudinal modes and the highest frequency are less sure than the rest.", "The optical frequencies at Γ are without the shift of the longitudinal modes.", "The sums over the modes are given whether or not the crystal survives to each temperature, and leave out anharmonicity, thermal expansion and the spins' part.", "An instability between the calculated wavevectors could be missed, as could a weak one to a uniform strain.", "The Debye temperature is that of a Debye spectrum with the same mean frequency, and can lie far from the usual one, which rests on the sound waves.", "Wavevectors q are in the reciprocal axes of the conventional cell.", "The remaining notes are on the crystal's structure and ground state.", "In our tests on oxides of divalent Mn or Ni, the gap in r²SCAN with a U was mostly too narrow, by up to 1.8 eV.", "r²SCAN+U can choose the wrong magnetic order, or give one to a crystal that really has none."], "caution": "Some of these results are doubtful; see the notes after them.", "values": {"has_imaginary_modes": false, "highest_frequency_cm-1": 1355, "optical_frequencies_at_gamma_cm-1": [62, 64, 75, 75, 89, 94, 100, 108, 110, 123, 128, 132, 137, 152, 154, 156, 162, 169, 172, 183, 192, 194, 202, 207, 208, 210, 212, 223, 234, 240, 245, 247, 261, 273, 275, 285, 289, 303, 309, 310, 315, 317, 321, 330, 333, 365, 367, 368, 376, 381, 387, 396, 401, 421, 432, 445, 446, 456, 458, 490, 499, 501, 518, 527, 528, 533, 544, 557, 559, 574, 578, 599, 604, 657, 671, 701, 705, 728, 744, 781, 803, 898, 899, 982, 995, 1027, 1033, 1049, 1052, 1061, 1068, 1094, 1102, 1104, 1114, 1133, 1152, 1259, 1262, 1267, 1272, 1272, 1292, 1300, 1320], "highest_longitudinal_frequency_at_gamma_cm-1": 1343, "frequencies_at_zone_boundary_cm-1": {"q = (1, 0, 0)": [46, 54, 68, 79, 79, 81, 81, 85, 95, 98, 102, 112, 121, 126, 138, 144, 147, 155, 162, 164, 168, 174, 175, 179, 189, 190, 207, 210, 223, 226, 227, 236, 239, 244, 244, 264, 268, 283, 284, 289, 297, 303, 318, 320, 322, 324, 328, 343, 361, 370, 372, 381, 382, 385, 393, 402, 424, 428, 446, 447, 449, 454, 491, 501, 504, 520, 520, 538, 539, 542, 556, 561, 575, 580, 598, 602, 665, 671, 706, 708, 723, 752, 781, 796, 898, 899, 980, 997, 1039, 1054, 1055, 1061, 1066, 1096, 1098, 1107, 1110, 1122, 1124, 1149, 1254, 1259, 1271, 1272, 1274, 1286, 1299, 1355], "q = (1/2, 1/2, 1/2)": [46, 57, 65, 72, 74, 76, 80, 85, 89, 92, 100, 111, 125, 126, 134, 138, 148, 151, 160, 165, 168, 175, 179, 194, 197, 199, 204, 208, 218, 219, 223, 229, 234, 242, 249, 254, 272, 275, 289, 297, 301, 304, 318, 318, 323, 324, 329, 336, 365, 370, 372, 378, 381, 385, 395, 395, 423, 425, 447, 447, 456, 458, 501, 501, 508, 511, 523, 530, 540, 553, 560, 560, 577, 579, 601, 602, 663, 664, 702, 706, 736, 741, 790, 794, 898, 898, 988, 999, 1034, 1042, 1058, 1063, 1068, 1078, 1092, 1101, 1108, 1119, 1139, 1144, 1261, 1265, 1272, 1279, 1279, 1297, 1298, 1344], "q = (1, 0, 1/2)": [53, 53, 60, 60, 76, 76, 96, 96, 106, 106, 113, 113, 131, 131, 133, 133, 142, 142, 148, 148, 169, 169, 185, 185, 201, 201, 212, 212, 222, 222, 228, 228, 241, 241, 251, 251, 269, 269, 293, 293, 298, 298, 318, 318, 322, 322, 333, 333, 368, 368, 373, 373, 384, 384, 398, 398, 426, 426, 447, 447, 453, 453, 505, 505, 517, 517, 526, 526, 532, 532, 558, 558, 578, 578, 600, 600, 665, 665, 708, 708, 736, 736, 791, 791, 898, 898, 992, 992, 1040, 1040, 1064, 1064, 1078, 1078, 1096, 1096, 1114, 1114, 1139, 1139, 1258, 1258, 1268, 1268, 1288, 1288, 1329, 1329], "q = (1/2, 1/2, 0)": [56, 59, 66, 73, 73, 75, 79, 84, 93, 94, 110, 114, 117, 130, 132, 137, 137, 149, 149, 166, 170, 175, 184, 185, 195, 201, 204, 215, 215, 219, 221, 234, 237, 239, 247, 257, 267, 281, 286, 299, 301, 304, 311, 318, 323, 323, 331, 342, 365, 368, 374, 382, 384, 388, 393, 404, 422, 426, 446, 447, 451, 461, 495, 500, 509, 513, 519, 521, 547, 557, 560, 563, 576, 580, 600, 602, 659, 669, 702, 705, 726, 748, 790, 796, 898, 898, 984, 991, 1035, 1051, 1059, 1064, 1065, 1087, 1093, 1099, 1114, 1128, 1131, 1147, 1262, 1263, 1264, 1270, 1288, 1293, 1303, 1339], "q = (0, 0, 1/2)": [57, 57, 58, 58, 63, 63, 82, 82, 97, 97, 102, 102, 123, 123, 136, 136, 141, 141, 153, 153, 176, 176, 188, 188, 191, 191, 216, 216, 223, 223, 237, 237, 241, 241, 248, 248, 279, 279, 292, 292, 297, 297, 315, 315, 324, 324, 332, 332, 360, 360, 379, 379, 384, 384, 399, 399, 427, 427, 446, 446, 457, 457, 501, 501, 512, 512, 530, 530, 544, 544, 559, 559, 575, 575, 602, 602, 665, 665, 703, 703, 743, 743, 793, 793, 899, 899, 1000, 1000, 1035, 1035, 1052, 1052, 1066, 1066, 1103, 1103, 1110, 1110, 1145, 1145, 1262, 1262, 1270, 1270, 1293, 1293, 1324, 1324]}, "dispersion_cm-1": {"(ζ, 0, 0)": {"ζ = 0": [0, 0, 0, 62, 64, 75, 76, 89, 94, 100, 108, 110, 123, 128, 132, 140, 152, "…", 1272, 1276, 1292, 1300, 1320], "ζ = 1/2*": [21, 38, 57, 60, 71, 77, 81, 89, 91, 93, 99, 116, 124, 133, 137, "…", 1276, 1278, 1284, 1296, 1342], "ζ = 1": [46, 54, 68, 79, 79, 81, 81, 85, 95, 98, 102, 112, 121, 126, 138, "…", 1272, 1274, 1286, 1299, 1355]}, "(0, ζ, 0)": {"ζ = 0": [0, 0, 0, 62, 64, 75, 75, 90, 94, 100, 110, 110, 123, 128, 132, 137, 152, "…", 1272, 1274, 1292, 1320, 1339], "ζ = 1/2*": [57, 62, 66, 68, 73, 74, 82, 91, 95, 104, 111, 111, 125, 129, 132, "…", 1271, 1278, 1294, 1306, 1345], "ζ = 1": [46, 54, 68, 79, 79, 81, 81, 85, 95, 98, 102, 112, 121, 126, 138, "…", 1272, 1274, 1286, 1299, 1355]}, "(0, 0, ζ)": {"ζ = 0": [0, 0, 0, 62, 64, 75, 76, 89, 94, 100, 108, 110, 123, 128, 132, 140, 152, "…", 1272, 1292, 1300, 1320, 1323], "ζ = 1/4*": [28, 39, 40, 62, 64, 76, 82, 83, 85, 94, 107, 116, 120, 127, 135, "…", 1272, 1292, 1297, 1322, 1324], "ζ = 1/2": [57, 57, 58, 58, 63, 63, 81, 81, 97, 97, 102, 102, 123, 123, 136, 136, 141, 141, 153, 153, 176, 176, 188, 188, 191, 191, 216, 216, 223, 223, "…", 1145, 1145, 1262, 1262, 1270, 1270, 1293, 1293, 1324, 1324]}}, "density_of_states": {"bin_width_cm-1": 100, "percent_of_modes": [9, 15, 14, 14, 7, 11, 3, 5, 2, 2, 7, 4, 6, 2]}, "mean_frequency_cm-1": 513, "mean_frequency_by_element_cm-1": {"Ca": 228, "Mn": 192, "P": 640, "O": 522}, "debye_temperature_of_the_mean_frequency_K": 985, "widest_gap_cm-1": 102, "branch_groups": [{"branches": 48, "range_cm-1": [0, 343], "kinetic_energy_percent": {"O": 63, "P": 13, "Mn": 12, "Ca": 12}}, {"branches": 8, "range_cm-1": [359, 404], "kinetic_energy_percent": {"O": 79, "P": 17}}, {"branches": 2, "range_cm-1": [421, 432], "kinetic_energy_percent": {"O": 95}}, {"branches": 4, "range_cm-1": [445, 461], "kinetic_energy_percent": {"O": 56, "P": 42}}, {"branches": 10, "range_cm-1": [490, 563], "kinetic_energy_percent": {"O": 75, "P": 23}}, {"branches": 2, "range_cm-1": [573, 580], "kinetic_energy_percent": {"O": 68, "P": 31}}, {"branches": 2, "range_cm-1": [598, 604], "kinetic_energy_percent": {"O": 82, "P": 17}}, {"branches": 2, "range_cm-1": [657, 672], "kinetic_energy_percent": {"O": 54, "P": 46}}, {"branches": 2, "range_cm-1": [701, 712], "kinetic_energy_percent": {"P": 62, "O": 38}}, {"branches": 2, "range_cm-1": [723, 752], "kinetic_energy_percent": {"O": 52, "P": 48}}, {"branches": 2, "range_cm-1": [781, 803], "kinetic_energy_percent": {"P": 72, "O": 28}}, {"branches": 2, "range_cm-1": [897, 900], "kinetic_energy_percent": {"O": 87, "P": 13}}, {"branches": 2, "range_cm-1": [980, 1007], "kinetic_energy_percent": {"O": 77, "P": 23}}, {"branches": 12, "range_cm-1": [1027, 1152], "kinetic_energy_percent": {"O": 77, "P": 23}}, {"branches": 8, "range_cm-1": [1254, 1355], "kinetic_energy_percent": {"O": 58, "P": 42}}], "zero_point_energy_meV_per_atom": 95.5, "vibrational_free_energy_meV_per_atom": {"50 K": 95, "100 K": 94, "200 K": 86, "298 K": 71, "600 K": -3, "1000 K": -152}, "vibrational_entropy_J_per_K_mol_atoms": {"50 K": 1.4, "100 K": 4.5, "200 K": 11.1, "298 K": 16.8, "600 K": 29.9, "1000 K": 41.3}, "isochoric_heat_capacity_J_per_K_mol_atoms": {"50 K": 2.8, "100 K": 6.7, "200 K": 12.4, "298 K": 15.9, "600 K": 21.2, "1000 K": 23.4}, "isochoric_specific_heat_at_298_K_J_per_g_K": 0.698, "mean_on_site_force_constant_N_per_m": {"Ca": 145, "Mn": 145, "P": 1037, "O": 388}, "rms_displacement_along_one_axis_at_298_K_Å": null, "rms_displacement_along_one_axis_at_0_K_Å": null, "rms_displacement_by_axis_at_298_K_Å": null}, "structure": {"cell": {"a": 12.406, "b": 8.751, "c": 10.178, "beta": 119.22}, "sites": [["Ca", "4e", 0, 0.5453, 0.25], ["Mn", "4c", 0.25, 0.25, 0], ["P", "8f", 0.0041, 0.2224, 0.4726], ["P", "8f", 0.1902, 0.0034, 0.6933], ["O", "8f", 0.0393, 0.3596, 0.4189], ["O", "8f", 0.051, 0.2436, 0.9253], ["O", "8f", 0.0878, 0.1211, 0.1702], ["O", "8f", 0.1217, 0.1129, 0.5504], ["O", "8f", 0.2109, 0.4248, 0.8269], ["O", "8f", 0.2271, 0.0851, 0.8355]], "relaxed_in": "r²SCAN+U (U = 1.7 eV on Mn)", "starting_structure": "a calculated one from the Materials Project"}, "ground_state": {"method": "r²SCAN+U", "program": "dft", "energy_above_hull_meV_per_atom": 1, "magnetic_order": "antiferromagnetic"}, "notes_on_the_results": {"notes": ["No mode is imaginary at the wavevectors that were calculated. Between them the interpolation dips to 8i cm⁻¹ in a few modes, which is probably its own error.", "The zone's boundary is listed only where a wave doubles the cell. The softest mode there has 79% of its kinetic energy on O. O moves furthest.", "The displacements are unsettled and may be far off, and the sums at 50 to 200 K are less sure than the rest, since they rest on the longest waves, which the interpolation makes too soft.", "The forces are those of its calculated antiferromagnetic order at 0 K.", "The dispersion's lines are in the reciprocal axes of the conventional cell, and run from Γ up to the wave that doubles the primitive cell. A point with * is interpolated, which is least sure for the lowest branches, and can make a real mode imaginary. At ζ = 0 the longitudinal modes have their shift for that direction. Here the interpolation may well make the lowest modes too soft. Only the lowest and the highest modes are listed, and … stands for the rest."]}, "run_times": {"this_property": ["r²SCAN+U single point, 254 runs (spin-polarised): from 18 s (36 atoms, 32 k-points) to 1.9 min (72 atoms, 16 k-points) on 16 vCPUs, summing to 3.2 h.", "PBEsol+U single point, 2 runs (36 atoms, spin-polarised): 13 s (18 k-points) and 27 s (84 k-points) on 16 vCPUs (AMD EPYC).", "PBEsol+U relaxation (36 atoms, 18 k-points, spin-polarised, 7 steps): 23 s on 16 vCPUs (AMD EPYC).", "PBEsol+U single point with band energies, 2 runs (36 atoms, 84 k-points, spin-polarised): 38 s (bands at 44 k-points) and 89 s (bands at 111 k-points) on 16 vCPUs (AMD EPYC).", "PBEsol+U DFPT permittivity and Born charges with their ground state (36 atoms, 18 k-points, further k-points of its own for the field's response, spin-polarised): 1.8 min on 16 vCPUs (AMD EPYC).", "phonopy, phonon spectrum and thermal properties from given force constants (36 atoms): 24 s on 4 vCPUs (Intel Xeon).", "phonopy, phonon density of states from given force constants (36 atoms): 9 s on 4 vCPUs (Intel Xeon).", "phonopy, phonon dispersion from given force constants (36 atoms): 3 s on 4 vCPUs (AMD EPYC).", "Together these used 53 vCPU-hours."]}}